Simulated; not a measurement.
{"title": "Selective deposition: HfI₄ [hafnium tetraiodide] on a layer of the inhibitor EtOH [ethanol] on bare Cu(111)", "layer": {"each_molecule_binds_by": "EtOH → C₂H₅O* + ½ H₂", "molecules_in_the_full_cell": 7, "molecules_per_nm2": 4.7, "note": "The layer is taken as given here, whether or not it would form and last at a process's temperature."}, "notation": "A star marks what is bound to the surface, and an inhibitor's group is written as its formula in square brackets.", "series": [{"series": "Selective deposition: HfI₄ [hafnium tetraiodide] on a layer of EtOH [ethanol] on each surface", "what_changes": "the surface"}, {"series": "Selective deposition: each precursor on a layer of EtOH [ethanol] on bare Cu(111)", "what_changes": "the precursor"}, {"series": "Selective deposition: HfI₄ [hafnium tetraiodide] on a layer of each inhibitor on bare Cu(111)", "what_changes": "the inhibitor"}], "method": {"slab": "The slab was cut from the bulk crystal, with 4 atomic layers. The lowest 2 are held at the bulk's places. Its pattern was then repeated in a wider cell. Learned potentials proposed the layer's packing. For this record DFT relaxed all but the 54 held atoms of the slab's 164 (Cu₁₀₈C₁₄H₃₅O₇), in a periodic cell of 13.08 by 13.08 Å at 120° (1.48 nm²) that is 27.5 Å high. Those atoms and that height are the full layer's.", "dft": "Plane-wave PAW DFT, with a cutoff of 540 eV (around which the plane waves fade out), a 2×2 mesh of k-points shifted from Γ by 0.5 and 0.5 of a step, Gaussian smearing of 0.2 eV and a dipole correction. Each gas is one molecule in a box, at the same cutoff. Structures were converged on r²SCAN+rVV10's own forces, to 0.05 eV/Å, or at worst 0.1, unless a doubt says otherwise, by our optimiser, in which a learned potential only chooses the next point. Each energy is then a single point with a search for lower electronic states, magnetic ones included. The values in optB88-vdW and rev-vdW-DF2 are such single points on r²SCAN+rVV10's structures, and not those methods' own minima or saddles.", "search": "The structures were proposed by the potential PET-MAD (PET-MAD-S 1.6, learned from r²SCAN without spin), with D3(BJ) added. For binding, the whole precursor was dropped on the layer from up to 32 starts, and the lowest were briefly annealed with the layer. A reaction's own start counts as bound too, unless the potential's way in to it has a hump that would hinder it. A lower start behind such a hump is noted, or listed as a reaction if it binds by over 1.8 eV. Each search's energies count from the lowest, in DFT, of a few forms of the layer alone, among them any lower one that it had itself made. These reactions were searched, unless a note says otherwise: the sort that is fastest on the clean face and up to two others, at the roomiest places that the layer leaves, and the likeliest of a few sorts of attack on the inhibitor. For each, the precursor was lowered into the layer from up to 32 starts, held with its bonds half made, and annealed. The lowest structures were climbed to saddles, or scanned along those bonds. Where the top was low, the precursor was also drawn back out by stages, to look for a higher point on its way in. DFT then converged the best path's top and its products, but didn't follow the path between them. A saddle has a negative curvature in DFT along the reacting bonds, and may have soft unstable motions besides. Where none was reached, the top is a structure that springs held, without the springs' energy, which can lie above or below the true saddle. Where the way in has a top too, the values are for the one whose free energy at 500 K is estimated to be higher, and each rate takes whichever is higher by its own method and temperature. A second learned potential also annealed some of the best structures, and its structure is used where DFT found that clearly lower. A lower pose or path, or another reaction altogether, may exist.", "states": "All of these are r²SCAN+rVV10's, unless a key names another method. An atom's number is its place in the cell, and a bonded neighbour is any atom within about 1.3 times the sum of the covalent radii, which at a saddle can be a mere contact. Energies count from the surface before the step, with any arriving gas far away. The dipole is the whole cell's, and is positive where its positive end is on top. The room above a site is the mean distance to the inhibitors' nearest heavy atom from points 1.5, 3 and 4.5 Å above it, each counted up to 6 Å. Positions are those of the precursor and the atoms that hold it, with the vacuum along +z.", "rates": "Rates are by transition-state theory, from each named method's energies on r²SCAN+rVV10's structures, with a value for each temperature. The spread is the range of the methods' logarithms. rev-vdW-DF2 and optB88-vdW are close kin, so their agreement shows little. Gases are ideal, with their translation, rigid rotation, symmetry number and spin. Vibrations from the clean face are r²SCAN+rVV10's harmonic ones for the same sort of state without the inhibitor, so they leave out any entropy that crowding takes. Estimated vibrations come from a rule of ours, which turns a gas's rigid motions into soft vibrations and is fitted to calculated ones, so their prefactors are only typical ones. On 919 calculated states, most of them outside that fit, it misses the free energy's thermal part by 12% on average (about 13-fold in a rate at 280 °C), and by far more with bulky ligands, so it's shifted to match a like calculated state where there is one. Every site is taken to cover 0.2 nm², to match the calculated one, to ignore its neighbours and to trap each molecule that strikes it while it's empty. Desorption follows from that by detailed balance. “At once” marks a constant over kT/h, about 10¹³ s⁻¹, where this theory fails and no spread is given. A reaction's rate is how fast an unreacted site is converted for good, if that were its only reaction. A product can fall back until its by-product leaves, or until a further step uses it up, which is assumed to take a second. Only the time that a site spends unreacted is counted, so a rate can exceed that step's. The rate includes the wait for a molecule, so it can't exceed the collisions, and methods that all reach that limit may still differ on the barrier. Tunnelling, other conformers and a weakly bound molecule's free gliding are left out, so the spread isn't the whole error. These are single steps on an ideal face, and not rates of growth."}, "known_errors": ["This method's transition states missed our check against measurements: r²SCAN+rVV10 put 18 of 19, mostly of small molecules on silicon and metals, lower against the gas than experiments do, and was off by 0.38 eV on average (76% of their mean size, or 3.7 decades in a rate at 250 °C), and rev-vdW-DF2 by 0.30 eV (59%). A second check judged r²SCAN+rVV10's mean errors by pass marks that we fixed beforehand. Its measurements are mostly of small molecules, and its desorptions mostly of weakly bound ones, near 200 K. The 55 free-energy barriers to desorption from metals were 22% off, mostly too high, which passes, but is no better than guessing one value for all (rev-vdW-DF2 was 30% off, mostly too low, and misses). Without Au and Ag r²SCAN+rVV10's error is 32%, which would miss. The 31 on bare oxides and graphite were 18% off, which passes (rev-vdW-DF2 was 29% off, and misses). The 20 prefactors of desorption were 1.5 decades off, mostly too high, which only just passes, but is no better than guessing one value for all. The 16 free-energy barriers to a first reaction on metals were 26% off, mostly too low, which misses (rev-vdW-DF2 was 26% off, mostly too low, and misses). The 14 free-energy barriers to a layer's decomposition on metals were 51% off, mostly too high, which misses, and is no better than guessing one value for all (rev-vdW-DF2 was 50% off, and misses). The worst was four times too high, in a perfect layer that left its fragments no free site, and 3 more layers gave no value. The 10 chances that a precursor reacts at a collision were 4.2 decades off, too high in 8, which misses, and is no better than guessing one value for all (rev-vdW-DF2 was 4.0 decades off, too high in 8, and misses). About half of those references are our estimates from the dose that saturates a face, whereas the calculation is for its best site. The 12 chances that H₂ or CH₄ reacts at a collision with a metal were 1.6 decades off, too high in 12, which passes (rev-vdW-DF2 was 1.0 decades off, too high in 10, and passes). The 43 full layers' densities were 27% off, which misses. On metals the outcome was right for 42 of 43 molecules that react on heating, and 18 of 27 that leave whole, which misses. Another 5 of its slowest cases hadn't ended. No rate was checked for a precursor of Mo, Ru or Hf, on a native oxide, or for any precursor on a layer.", "The layer is one packing in a small periodic cell, on an ideal slab, and a missing molecule repeats in every cell. A real layer has a range of gaps, and boundaries and dirt, and can spread aside to make room. A co-reactant can also change it, as by hydrolysing a silane's remaining ligands. So these numbers don't say whether a real film grows. No barrier in a layer has been checked against a measurement.", "Forty cases on layers were searched again, from another seed and with twice the effort. In r²SCAN+rVV10, 76 bound states moved by 0.06 eV on average (5% of the binding), and three were lower by 0.2 to 0.9 eV. 126 reactions' tops moved by 0.15 eV (13% of their mean distance from the gas's level): 12 were lower by 0.2 to 1.3 eV, and 14 higher by 0.2 to 1.0. So the fastest rate at 250 °C moved over a hundredfold on 17 of 75 faces. Both searches share their potentials and their rules for sites, and can miss the same path.", "Outside the rates, energies are electronic ones, extrapolated to no smearing, with no zero-point, thermal or entropy terms and no spin–orbit coupling. They hold for this slab and coverage, and the slab's size wasn't varied for this case.", "These are calculated steps on ideal slabs, and no forecast of whether or where a film grows, even where the methods agree. A rule that we built on such steps called 22 of 50 published cases of selective deposition rightly (44%), where always saying “no selectivity” gets 25."], "on_the_full_layer": {"the_layer_alone": {"room_above_the_roomiest_site_Å": 2.2, "work_function_eV": 3.2, "dipole_e_Å": 1.43}, "binding": {"value": {"quantity": "adsorption energy of the whole precursor, which is negative where it binds", "eV": {"r²SCAN+rVV10": -0.46, "optB88-vdW": -0.62, "rev-vdW-DF2": -0.42}, "agreement": "The slab's 3 methods with dispersion agree on the sign, and span 0.20 eV, or 43% of r²SCAN+rVV10's value."}, "held_by": "no bond or hydrogen bond, going by distances", "shortest_distances_Å": {"its I to an inhibitor's H": 3.18}, "height_of_its_Hf_above_the_undisturbed_layer's_highest_heavy_atom_Å": 3.8, "bader_charge_of_the_bound_molecule_e": -0.02}, "reactions": [{"sort": "scission of its Hf–I bond", "equation": "HfI₄ → HfI₃* + I*"}], "not_searched": ["No further reaction was searched, since in the learned potential the precursor reacts freely with the face itself."], "rates": {"celsius": [150, 250, 350], "gas_pressure_Pa": 10, "log10_collisions_with_a_site_per_second": [4.0, 3.9, 3.9], "the_whole_molecule": {"vibrations": "estimated", "entropy_of_adsorption_J_per_mol_K_at_250_C_and_1_bar": -193, "desorption": {"log10_rate_constant_per_second": {"r²SCAN+rVV10": ["at once", "at once", "at once"], "rev-vdW-DF2": ["at once", "at once", "at once"], "optB88-vdW": [11.7, 12.9, "at once"]}}, "log10_share_of_sites_taken_if_it_did_not_react": {"r²SCAN+rVV10": [-9.7, -10.5, -11.1], "rev-vdW-DF2": [-10.1, -10.9, -11.4], "optB88-vdW": [-7.7, -8.9, -9.7], "spread": [2.4, 2.0, 1.7]}}, "reactions": [{"equation": "HfI₄ → HfI₃* + I*"}]}}, "on_the_layer_with_one_molecule_missing": {"the_layer_alone": {"room_above_the_roomiest_site_Å": 3.0, "work_function_eV": 3.3, "dipole_e_Å": 1.35}, "binding": {"doubts": ["Some of these results are doubtful; see the notes after them."], "value": {"quantity": "adsorption energy of the whole precursor, which is negative where it binds", "eV": {"r²SCAN+rVV10": -3.66, "optB88-vdW": -3.22, "rev-vdW-DF2": -3.12}, "agreement": "The slab's 3 methods with dispersion agree on the sign, and span 0.54 eV, or 15% of r²SCAN+rVV10's value."}, "held_by": "bonding of its Hf to an inhibitor's O, bonding of its I to the face's Cu and bonding of its Hf to the face's Cu", "shortest_distances_Å": {"its Hf to the face's Cu": 2.84, "its I to the face's Cu": 2.6, "its Hf to an inhibitor's O": 1.87}, "height_of_its_Hf_above_the_undisturbed_layer's_highest_heavy_atom_Å": -0.7, "bader_charge_of_the_bound_molecule_e": 0.24, "notes_on_the_results": {"doubts": ["The search moved inhibitors by up to 2.2 Å across the face, and the energies include that. No barrier to those moves was calculated, so the layer may block more than this shows."]}}, "reactions": [{"sort": "scission of its Hf–I bond", "equation": "HfI₄ → HfI₃* + I*", "outcome": "Its products didn't keep their bonds as DFT relaxed them."}], "not_searched": ["No further reaction was searched, since in the learned potential the precursor reacts freely with the face itself."], "note_on_the_rates": "The bound precursor hardly leaves at these temperatures, so its metal is taken up however slowly it then reacts.", "rates": {"celsius": [150, 250, 350], "gas_pressure_Pa": 10, "log10_collisions_with_a_site_per_second": [4.0, 3.9, 3.9], "the_whole_molecule": {"vibrations": "estimated", "entropy_of_adsorption_J_per_mol_K_at_250_C_and_1_bar": -200, "desorption": {"log10_prefactor_per_second_at_250_C": 18.2, "arrhenius_activation_energy_eV_at_250_C": {"r²SCAN+rVV10": 3.6, "rev-vdW-DF2": 3.05, "optB88-vdW": 3.15}, "log10_rate_constant_per_second": {"r²SCAN+rVV10": [-24.7, -16.5, -10.9], "rev-vdW-DF2": [-18.2, -11.2, -6.5], "optB88-vdW": [-19.4, -12.2, -7.3], "spread": [6.5, 5.3, 4.4]}}, "log10_share_of_sites_taken_if_it_did_not_react": {"r²SCAN+rVV10": [0.0, 0.0, 0.0], "rev-vdW-DF2": [0.0, 0.0, 0.0], "optB88-vdW": [0.0, 0.0, 0.0], "spread": [0.0, 0.0, 0.0]}}}, "notes_on_the_results": {"doubts": ["No reaction with lasting products was found, which doesn't show that there is none."]}}, "run_times": ["annealing of the layer with the learned potential PET-MAD and D3(BJ), 2 runs (156 to 164 atoms): 412 to 886 s each on 16 vCPUs (AMD EPYC).", "search for the precursor's poses on the layer with the learned potential PET-MAD and D3(BJ), 2 runs (161 to 169 atoms): 634 to 730 s each on 16 vCPUs (AMD EPYC, Intel Xeon).", "search for the precursor's reaction in the layer with the learned potential PET-MAD and D3(BJ), 2 runs (161 to 169 atoms): 2,030 to 6,649 s each on 16 vCPUs (AMD EPYC).", "r²SCAN+rVV10 relaxation of a molecule in the DFT code, with the learned potential PET-MAD choosing the steps (5 atoms): 18 s on 8 vCPUs (AMD EPYC).", "r²SCAN+rVV10 single point of a molecule in the DFT code, with a search for lower electronic states (5 atoms): 34 s on 8 vCPUs (AMD EPYC).", "r²SCAN+rVV10 relaxation, with the learned potential PET-MAD choosing the steps, 11 runs (156 to 169 atoms): 178 to 2,998 s each on 16 vCPUs (AMD EPYC, Intel Xeon).", "anneals by molecular dynamics, and relaxations with a learned potential, and not DFT, 4 runs (161 to 169 atoms): 163 to 215 s each on one shared H100.", "r²SCAN+rVV10 single point, with a search for lower electronic states, 4 runs (156 to 169 atoms): 1,540 to 5,411 s each on 16 vCPUs (AMD EPYC, Intel Xeon).", "r²SCAN+rVV10 search for a saddle in the DFT code, with the learned potential PET-MAD choosing the steps, 2 runs (169 atoms): 1,617 to 2,069 s each on 16 vCPUs (AMD EPYC).", "a run of the DFT code that needed more memory, 8 runs (161 to 169 atoms): 630 to 4,106 s each on 16 vCPUs (AMD EPYC, Intel Xeon).", "r²SCAN+rVV10 single point, with a search for lower electronic states, 2 runs (161 to 169 atoms): 987 to 1,164 s each on 32 vCPUs (Intel Xeon).", "rev-vdW-DF2 single point, with a search for lower electronic states, 3 runs (156 to 169 atoms): 598 to 2,640 s each on 16 vCPUs (AMD EPYC, Intel Xeon).", "optB88-vdW single point, with a search for lower electronic states, 3 runs (156 to 169 atoms): 838 to 3,899 s each on 16 vCPUs (Intel Xeon).", "rev-vdW-DF2 single point of a molecule in the DFT code, with a search for lower electronic states (5 atoms): 20 s on 8 vCPUs (AMD EPYC).", "optB88-vdW single point of a molecule in the DFT code, with a search for lower electronic states (5 atoms): 61 s on 8 vCPUs (Intel Xeon).", "rev-vdW-DF2 single point, with a search for lower electronic states, 3 runs (161 to 169 atoms): 490 to 1,382 s each on 32 vCPUs (AMD EPYC, Intel Xeon).", "optB88-vdW single point, with a search for lower electronic states, 3 runs (161 to 169 atoms): 1,154 to 1,563 s each on 32 vCPUs (Intel Xeon)."]}